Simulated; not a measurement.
{"step": "NH2* → NH* + H*", "face": "ScSi(010)", "about": "Part of a network of reactions for the thermal atomic layer deposition of ScSi on itself. The slab was cut from the crystal at rev-vdW-DF2's lattice (a = 3.975, b = 9.870, c = 3.658 Å), and is 7.6 Å thick, with its lowest 50% of atoms held and Sc and Si outermost. In rev-vdW-DF2 it had the lowest surface energy of 26 endings of 9 low-index faces that aren't polar, each in its smallest cell, at chemical potentials midway between those of the film's equilibria with its two neighbouring solids. In rev-vdW-DF2's tests of this slab with Cl, CO and an adatom, a finer k-mesh than the energies' moved an energy of adsorption by up to 0.01 eV (0.6%), a wider cell (where the site was the same) by 0.007 eV (0.3%), and more held layers by 0.02 eV (1.1%), where the percentages are of those energies' mean size. Its low work function can bring the program's warning of density in the vacuum, but 7.5 Å more vacuum moved the energies of HN(CH₃)₂, CH₃ and Br by at most 0.001 eV (0.1% of their binding).", "method": "Plane-wave PAW DFT in our DFT code. rev-vdW-DF2 made the structures and vibrations, from starts that learned potentials proposed, and r²SCAN+rVV10, optB88-vdW and RPBE are single points on those structures. optB88-vdW is close kin to rev-vdW-DF2, so their agreement shows little, and RPBE has no dispersion, so it binds large fragments too weakly. A star marks what is adsorbed. Each fragment is alone in its cell on a clean face, where a film that grows is crowded and rough. Energies are electronic, with no zero-point energy unless they say so. The slab is Sc32Si32, with its lowest 32 atoms held, in a cell of 1.16 nm² by 22.5 Å, with a dipole correction. Its k-mesh is 2×2 shifted for structures and 3×3 for energies, which are extrapolated from a Gaussian smearing of 0.2 eV. Each energy had a search for lower electronic states. rev-vdW-DF2's also tested for a magnet, and the other methods have spin only where it found one. Wavenumbers are with the slab held still, so by the reduced mass the stretch of a bond to one of its atoms is too low, by up to about half where that atom is much the lighter. Reactants and products are each at their lowest found, and apart, from runs that aren't among those timed here. Atoms count as bonded within 1.22 times the sum of their covalent radii plus 0.1 Å, and hollows of different stacking aren't told apart.", "search": "The learned potential PET-MAD began 18 scans and 40 guesses with the bonds half made, and refined the lowest, which it also tried at 24 other places. Another learned potential climbed from 32 copies of the lowest tops. DFT tried 3 of the lowest paths, and a lower one may exist. Moves between sites and conformers are taken to be faster than the step. One calculator jumped between all these structures, which is the likely cause of any warning on its trajectory's energy.", "known_errors": ["Against 15 barriers of small molecules on Ru, Rh, Ir and NiAl, derived from measurements (three are those of functionals that match molecular beams, one of them RPBE), the mean absolute error was 0.41 eV (46% of the mean size) in rev-vdW-DF2, 0.50 (55%) in r²SCAN+rVV10, 0.35 (39%) in optB88-vdW and 0.16 (18%) in RPBE. On average rev-vdW-DF2 put the 7 from the gas 0.56 eV (77%) too low, the 5 splittings on the surface 0.29 eV (31%) too low and the 3 recombinations 0.28 eV (22%) too high. In rev-vdW-DF2, 29 differences between them of over 0.2 eV (0.87 on average) were 58% off, and 86% had the right sign. So rev-vdW-DF2 missed our pass mark (0.2 eV and 25%, with differences under 50% off and 85% right in sign). RPBE met it. Trends between faces are barely tested. No measured case had a halogen, a precursor or a large ligand, or was on Mo or a silicide.", "A random 162 steps were searched again on PET-MAD alone, about three times as hard and from another seed. In rev-vdW-DF2 its top was over 0.1 eV lower (about 14% of a typical barrier) in 24, and that much higher in 11. Only 10 of the lower ones were converged saddles that lead to the products, and those were at most 0.5 eV lower.", "As a test of the program alone, VASP made r²SCAN+rVV10 single points on the same structures for 1099 steps of smaller fragments without spin. Its barriers differed from our DFT code's by a mean 0.004 eV (0.6% of their mean size), and by at most 0.03."], "outcome": "The top is a saddle that was converged on DFT's forces, with a negative curvature along its mode. DFT relaxations from its two sides gave the structures before and after it. Those could stop at 0.05 eV/Å, so either may be a shelf and no true minimum.", "top_above_the_reactants_eV": {"rev-vdW-DF2": 1.95, "r²SCAN+rVV10": 2.09, "optB88-vdW": 1.96, "RPBE": 2.02, "range": "0.14 eV, 7% of their mean size (0.14 eV without RPBE)"}, "reaction_energy_eV": {"rev-vdW-DF2": 0.55, "r²SCAN+rVV10": 0.61, "optB88-vdW": 0.53, "RPBE": 0.7, "range": "0.17 eV, 28% of their mean size (0.08 eV without RPBE)", "signs": "agree"}, "rates": {"about": "By transition-state theory, at kT/h over the highest in free energy of the top and the two sides, with no tunnelling, diffusion or count of equivalent paths. Where two fragments meet, a constant is per site, and is to be multiplied by both coverages. The adsorbate's atoms vibrate harmonically on a rigid slab, with imaginary modes and those under 50 cm⁻¹ raised to that, which understates the entropy of what is loosely bound.", "°C": [200, 300, 400], "forward": {"rev-vdW-DF2_zero_point_change_to_the_top_eV": -0.23, "rev-vdW-DF2_prefactor_over_the_top_at_300_°C_per_s": "1.3e+13", "log10_rate_constant_per_s": {"rev-vdW-DF2": [-5.3, -2.0, 0.3], "r²SCAN+rVV10": [-6.8, -3.2, -0.7], "optB88-vdW": [-5.4, -2.1, 0.3], "RPBE": [-6.0, -2.6, -0.2], "range": [1.5, 1.2, 1.0], "range_without_RPBE": [1.5, 1.2, 1.0]}}, "backward": {"rev-vdW-DF2_zero_point_change_to_the_top_eV": -0.08, "rev-vdW-DF2_prefactor_over_the_top_at_300_°C_per_s": "2.9e+13", "log10_rate_constant_per_s": {"rev-vdW-DF2": [-0.8, 1.8, 3.6], "r²SCAN+rVV10": [-1.5, 1.2, 3.1], "optB88-vdW": [-1.0, 1.6, 3.4], "RPBE": [0.1, 2.5, 4.2], "range": [1.6, 1.3, 1.1], "range_without_RPBE": [0.7, 0.6, 0.5]}}}, "in_rev-vdW-DF2": {"apart": {"NH2*": "N to 2 Sc", "H*": "H to 2 Sc", "NH*": "N to 2 Sc and 1 Si"}, "along_the_path": {"before": {"eV_against_the_top_on_the_structures_mesh": -1.94, "parting_N1–H2_Å": 1.03, "bonded": "N to 2 Sc"}, "top": {"eV_against_the_top_on_the_structures_mesh": 0.0, "parting_N1–H2_Å": 1.66, "bonded": "N to 2 Sc; H to 1 Sc and 1 Si"}, "after": {"eV_against_the_top_on_the_structures_mesh": -0.73, "parting_N1–H2_Å": 2.91, "bonded": "N to 2 Sc; H to 2 Sc"}}, "at_the_top": {"bonds_to_the_slab_Å": {"N1–Sc(s)": [2.04, 2.19], "H2–Si(s)": [1.78], "H2–Sc(s)": [2.05]}, "own_bonds_Å": {"N1–H3": 1.03}, "bader_charge_e": -1.32, "bader_charges_e": {"N1": -1.36, "H2": -0.28, "H3": 0.32}, "work_function_eV": {"clean": 2.93, "with_it": 3.08}, "d_band_centre_of_the_bonded_atoms_when_clean_eV": 1.38, "largest_move_of_a_slab_atom_Å": 0.37, "wavenumbers_cm-1": "1175i 184 238 314 472 580 759 1091 3373", "structure_Å": "N1 0.00 0.00 1.65; H2 -0.69 1.37 1.00; H3 -0.34 0.13 2.61; Sc(s) -0.94 -1.41 0.27; Sc(s) 1.18 0.94 0.26; Si(s) -1.44 1.15 -0.60"}}, "run_times": ["a search for a fragment's poses with the learned potential PET-MAD (67 atoms): 62 s on 16 vCPUs (AMD EPYC).", "a search for a step's saddles with the learned potential PET-MAD (67 atoms): 676 s on 16 vCPUs (Intel Xeon).", "rev-vdW-DF2 search for a saddle and its ends in our DFT code, with the learned potential PET-MAD choosing the steps (67 atoms): 772 s on 16 vCPUs (Intel Xeon).", "rev-vdW-DF2 relaxation of a slab in our DFT code (64 atoms): 66 s on 16 vCPUs (Intel Xeon).", "rev-vdW-DF2 single point on a slab in our DFT code, with a search for lower electronic states, 3 runs (64 to 67 atoms): 38 to 543 s each on 16 vCPUs (AMD EPYC, Intel Xeon).", "r²SCAN+rVV10 single point on a slab in our DFT code, with a search for lower electronic states, 2 runs (64 to 67 atoms): 125 to 267 s each on 16 vCPUs (Intel Xeon).", "optB88-vdW single point on a slab in our DFT code, with a search for lower electronic states, 2 runs (64 to 67 atoms): 41 to 47 s each on 16 vCPUs (AMD EPYC).", "RPBE single point on a slab in our DFT code, with a search for lower electronic states, 2 runs (64 to 67 atoms): 59 to 60 s each on 16 vCPUs (AMD EPYC, Intel Xeon).", "searches for saddles and their ends with a learned potential, and not DFT (67 atoms): 17 s on one shared H100.", "rev-vdW-DF2 force constants of an adsorbate by finite differences in our DFT code (67 atoms): 243 s on 16 vCPUs (AMD EPYC)."]}